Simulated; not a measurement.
{"series": "Ta(CO)2*, on the clean faces of conductors", "what_changes": "the face", "about": "These values are gathered from the members' own records, and the series may have further members that aren't given here. A pair of members is compared in the methods that have both. The methods disagree on it if two put it in opposite orders, each by more than any stated margin, and it's otherwise too close to tell if one is within that margin. Signs are counted likewise. A percentage is null where the mean size is within the margin. Agreement between methods doesn't show that they're right.", "quantities": [{"quantity": "the energy of Ta(solid) + 2 CH4(g) + 2 H2O(g) → Ta(CO)2* + 6 H2(g), in eV", "methods_and_checks": ["Plane-wave PAW DFT. rev-vdW-DF2 made the structures and vibrations, from starts that learned potentials proposed, and r²SCAN+rVV10, optB88-vdW and RPBE are single points on those structures. optB88-vdW is close kin to rev-vdW-DF2, so their agreement shows little, and RPBE has no dispersion, so it binds large fragments too weakly. A star marks what is adsorbed. Each fragment is alone in its cell on a clean face, where a film that grows is crowded and rough. Energies are electronic, with no zero-point energy unless they say so. Against 9 binding energies of H, O and small molecules on Ru, Rh and Ir, derived from measurements, the mean absolute error was 0.33 eV (29% of the mean size) in rev-vdW-DF2, 0.49 (43%) in r²SCAN+rVV10, 0.33 (29%) in optB88-vdW and 0.29 (25%) in RPBE. In rev-vdW-DF2, all of them were too strong. RPBE's error is mostly that of NH₃ and two alkanes, which it binds too weakly or not at all. In rev-vdW-DF2, 7 differences between them of over 0.2 eV (0.61 on average) were 25% off, and 100% had the right sign. So rev-vdW-DF2 missed our pass mark (0.2 eV and 25%, with differences under 50% off and 85% right in sign). Trends between faces are barely tested. No measured case had a halogen, a precursor or a large ligand, or was on Mo or a compound. In all 26 whole reactions that were checked against tabulated enthalpies (of metal halides, carbonyls and RuO₄), all four methods put the way from the gaseous precursor to the film too far uphill, by a mean 1.6 to 1.9 eV a molecule (47% to 57% of the mean size). Their spread doesn't show this error, and how it's shared among the steps is unknown."], "members": [{"member": "Al₃Ta(110)", "rev-vdW-DF2": 3.6, "r²SCAN+rVV10": 4.23, "optB88-vdW": 3.33, "RPBE": 4.04}, {"member": "TaSi₂(10-12)", "rev-vdW-DF2": 2.82, "r²SCAN+rVV10": 3.25, "optB88-vdW": 2.66, "RPBE": 3.26}, {"member": "ε-TaN(10-11)", "rev-vdW-DF2": 1.26, "r²SCAN+rVV10": 1.48, "optB88-vdW": 1.09, "RPBE": 2.71}], "agreement": {"margin": 0.05, "all methods but RPBE": {"on_each_member's_sign": {"agree": 3, "disagree": 0}, "on_each_pair's_order": {"agree": 3, "disagree": 0}}, "all methods": {"on_each_member's_sign": {"agree": 3, "disagree": 0}, "on_each_pair's_order": {"agree": 3, "disagree": 0}}, "r²SCAN+rVV10 against rev-vdW-DF2": {"on_each_member's_sign": {"agree": 3, "disagree": 0}, "on_each_pair's_order": {"agree": 3, "disagree": 0}, "mean_difference": 0.427, "mean_absolute_difference_as_percent_of_the_mean_size": 16.7, "mean_absolute_difference_in_changes_between_members_as_percent_of_their_mean_size": 17.5}, "optB88-vdW against rev-vdW-DF2": {"on_each_member's_sign": {"agree": 3, "disagree": 0}, "on_each_pair's_order": {"agree": 3, "disagree": 0}, "mean_difference": -0.2, "mean_absolute_difference_as_percent_of_the_mean_size": 7.8, "mean_absolute_difference_in_changes_between_members_as_percent_of_their_mean_size": 4.7}, "RPBE against rev-vdW-DF2": {"on_each_member's_sign": {"agree": 3, "disagree": 0}, "on_each_pair's_order": {"agree": 3, "disagree": 0}, "mean_difference": 0.777, "mean_absolute_difference_as_percent_of_the_mean_size": 30.3, "mean_absolute_difference_in_changes_between_members_as_percent_of_their_mean_size": 43.2}}}]}